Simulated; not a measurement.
{"formula": "Ca3AlN3", "space_group": "P2_1/c", "property": "point defect", "of": {"defect": "Pr on Ca's site", "site": ["Ca", "4e", 0.076, 0.1419, 0.1495]}, "method": {"name": "HSE06 supercell at one k-point, with the atoms held where r²SCAN left them after a search in PBEsol, and corrected for its size, with the 4f electrons of Pr held in the core, as many as Pr³⁺ has", "program": "VASP 6.6.1, with our DFT code for the band gap and the permittivities, and pydefect 0.10.1 for the correction", "known_error": "This sort of defect wasn't checked systematically, but donors' levels deeper than 0.1 eV were 0.3 eV from measured ones on average, and anion vacancies' 0.5 eV; any level at which the 4f shell of Pr gains or loses an electron is missing, and so is any charge that needs one."}, "notes": ["The 4f electrons of Pr are held in the core, so any band edge, level or trapping that they would bring is left out.", "Only the nearest neighbours are listed, so longer bonds may be left out.", "The remaining notes are on the crystal's structure and ground state.", "The gap in r²SCAN is typically 20 to 30% too narrow, by our tests."], "caution": "Some of these results are doubtful; see the notes after them.", "structure": {"cell": {"a": 6.854, "b": 6.099, "c": 9.761, "beta": 93.83}, "sites": [["Ca", "4e", 0.076, 0.1419, 0.1495], ["Ca", "4e", 0.3529, 0.7175, 0.8047], ["Ca", "4e", 0.3729, 0.2069, 0.9238], ["Al", "4e", 0.1601, 0.5904, 0.0601], ["N", "4e", 0.1033, 0.0389, 0.3823], ["N", "4e", 0.2585, 0.6242, 0.5288], ["N", "4e", 0.3397, 0.0685, 0.6762]], "relaxed_in": "r²SCAN", "starting_structure": "a calculated one from the Materials Project"}, "values": {"host_band_gap_eV": 3.64, "stable_charges": [1, 0], "further_charges_may_be_stable": true, "transition_levels": [{"charges": "+1/0", "above_valence_band_eV": null, "below_conduction_band_eV": null}]}, "ground_state": {"method": "r²SCAN", "program": "our DFT code", "energy_above_hull_meV_per_atom": 0, "magnetic_order": "none"}, "notes_on_the_results": {"notes": ["Charges from +1 to −1 were calculated, in a supercell of 112 atoms whose images lie 12.2 Å apart. There, at one mean-value k-point, away from Γ, VASP relaxed 15 defect structures with PBEsol, and then, with r²SCAN, the best at each charge that the defect held. A relaxation stops, often at its first step in the second functional, once it is predicted to gain under 4 meV more in the first or 8 meV in the second, and that gain is counted. One that runs out of steps may have up to 50 meV left. The size correction (after Kumagai and Oba) uses a static permittivity of 15 to 22 by axis. Of three sites it is on the one that is lowest at a charge of +1, by 0.15 and 0.30 eV in PBEsol. Its other charges were started only there, and on another site its levels may differ.", "VASP then ran HSE06 on four of the defect's structures and on the perfect cell, with the atoms held. Those are the states that were stable in r²SCAN or might become so, and the hybrid hasn't tested any other charge. The valence-band top is the perfect cell's highest level, moved by r²SCAN's step from its k-point to the true top, and the gap of 3.6 eV is HSE06's by our DFT code.", "As the Fermi level rises through the gap, the defect's charge goes from +1 to 0. (+1/0) isn't settled: at a charge of 0, the study in r²SCAN, with self-interaction taken out, traps its electron, and the hybrid binds it less than that study does, and by under 0.6 eV if at all, on a structure from that study. Whatever that state's energy, the charges +1 and −1 cross 3.56 eV above the valence-band top and 0.08 eV below the conduction-band bottom, so the donor level is at least that deep. It isn't known whether the defect can turn negative.", "Counting from the valence-band top, the study from r²SCAN's energies, in the same gap, has (+1/0) at 3.14 eV. That study's energy at a charge of 0 isn't plain r²SCAN's, whose self-interaction tends to spread a carrier. The trapped electron's energy is taken from its orbital, as calculated in the same structure without that carrier. Not all of that study's levels are settled.", "At a charge of +1, it has 5 N at 2.35 to 2.77 Å, where Ca had 5 N at 2.35 to 2.79 Å.", "With self-interaction taken out, the study in r²SCAN traps an electron 0.50 eV from the conduction-band bottom, at a charge of 0. Methods can differ by half an eV or more on such a carrier, even on one structure.", "These further numbers aren't settled. A state at a charge of 0 isn't counted, since a carrier is bound less than in r²SCAN with its self-interaction taken out. If it is counted, then by HSE06's own states, at +1, 0 and −1, (+1/0) lies 0.19 eV below the conduction-band bottom.", "No starting structure put a second electron into the first one's distortion, so a state with two may lie lower than any here, which would deepen its level or add one.", "HSE06 often makes so wide a gap too narrow, by a few tenths of an eV or, in the widest, by over 2 eV, so levels may lie further from one edge or both than is given, and one just inside the true gap may be missed."]}, "run_times": {"this_property": ["Our DFT code, r²SCAN single point (28 atoms, 24 k-points): 16 s on 4 vCPUs (AMD EPYC).", "Our DFT code, HSE06 single point with band energies (28 atoms, 18 k-points, bands at 6 k-points): 2.1 min on 16 vCPUs (AMD EPYC).", "Our DFT code, r²SCAN single point with band energies (28 atoms, 48 k-points, bands at 4 k-points): 11 s on 16 vCPUs (AMD EPYC).", "Our DFT code, r²SCAN DFPT Γ-point phonons, permittivity and Born charges with their ground state (28 atoms, 24 k-points, further k-points of its own for the field's response): 81 s on 16 vCPUs (AMD EPYC).", "pydefect, finite-size charge corrections, 25 runs: 2 to 5 s each on 4 vCPUs, summing to 68 s.", "Its runs, timed or not, include those on the perfect crystal, and the semilocal search for the defect's structures."]}}